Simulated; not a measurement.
{"formula": "CaAgGa4", "space_group": "Cmcm", "property": "plasma frequency and Fermi velocity", "method": {"name": "r²SCAN", "program": "The DFT code and BoltzTraP2 26.3.1", "known_error": "In our tests on 28 metals, its plasma frequencies missed the measured ones by 13% in the median and were mostly too high, most of all in the magnets Fe and FeSn, at 1.7 and 2.6 times the measured."}, "notes": ["BoltzTraP2 interpolated the bands from 1112 irreducible k-points. The sums over the Fermi surface are at 300 K, without spin–orbit coupling. The plasma frequency is Drude's, unscreened. All electrons are taken to have one mean free path λ, which isn't calculated. Correlations that make electrons heavier are left out."], "structure": {"cell": {"a": 4.318, "b": 15.763, "c": 6.824}, "sites": [["Ca", "4c", 0, 0.3758, 0.25], ["Ag", "4c", 0, 0.727, 0.25], ["Ga", "4a", 0, 0, 0], ["Ga", "4c", 0, 0.5614, 0.25], ["Ga", "8f", 0, 0.1679, 0.0556]], "relaxed_in": "r²SCAN", "starting_structure": "a calculated one from the Alexandria database"}, "values": {"plasma_frequency_eV": 4.58, "rms_fermi_velocity_1e5_m_per_s": 7.95, "resistivity_times_mean_free_path_1e-16_ohm_m2": 19.9, "lowest_plasma_frequency_eV": 3.82, "highest_plasma_frequency_eV": 5.54, "resistivity_times_mean_free_path_along_best_axis_1e-16_ohm_m2": 14.5, "resistivity_times_mean_free_path_along_worst_axis_1e-16_ohm_m2": 26.8}, "ground_state": {"method": "r²SCAN", "program": "dft", "energy_above_hull_meV_per_atom": 90, "magnetic_order": "none"}, "notes_on_the_results": {"notes": ["The plasma frequency is 5.54 eV along a, 4.19 along b and 3.82 along c, with a root mean square of 4.58. On their own k-mesh, these sums have 0.25 states per eV and atom at the Fermi level.", "The resistivity times λ is 14.5 × 10⁻¹⁶ Ω m² along a, 22.6 along b and 26.8 along c, with a harmonic mean of 19.9."]}, "run_times": {"this_property": ["r²SCAN single point with band energies, 7 runs (12 atoms, 200 k-points): from 12 s (bands at 80 k-points) to 43 s (bands at 320 k-points) on 16 vCPUs, summing to 2.6 min.", "BoltzTraP2, band interpolation and Boltzmann transport, 4 runs (12 atoms, 6 bands): from 9 s (80 irreducible k-points) to 21 s (1,112 irreducible k-points) on 4 vCPUs (AMD EPYC), summing to 48 s.", "Together these used 45 vCPU-minutes."]}}